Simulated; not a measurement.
{"formula": "Ba3InB9O18", "space_group": "P6_3/m", "property": "Bader charges", "method": {"name": "r²SCAN, with Bader's analysis of the density", "program": "our DFT code", "known_error": "In our tests on over 100 crystals, our DFT code's and VASP's mean charges of an element differed by 0.01 e in the median, and by about 0.3 e at most, in perchlorates, where our DFT code's match a calculation with all the electrons."}, "notes": ["Sites are numbered by element in the order of the structure's list, and are given only where an element's atoms differ by 0.05 e or more.", "A Bader charge is not an oxidation state: in a salt it's usually smaller, and in an alloy it also counts how the atoms share the space.", "Our own script averages the atoms' charges, and gives any maximum of the density on a bond between two like atoms of a non-metal or metalloid to those atoms.", "The remaining notes are on the crystal's structure and ground state.", "The gap in r²SCAN is typically 20 to 30% too narrow, by our tests."], "structure": {"cell": {"a": 7.169, "c": 16.518}, "sites": [["Ba", "2a", 0, 0, 0.25], ["Ba", "4f", "1/3", "2/3", 0.1276], ["In", "2b", 0, 0, 0], ["B", "6h", 0.4945, 0.1153, 0.25], ["B", "12i", 0.1672, 0.446, 0.5788], ["O", "6h", 0.0839, 0.4155, 0.25], ["O", "6h", 0.4567, 0.2899, 0.25], ["O", "12i", 0.0067, 0.2438, 0.5796], ["O", "12i", 0.1208, 0.6147, 0.5783]], "relaxed_in": "r²SCAN", "starting_structure": "a calculated one from the Materials Project"}, "values": {"mean_charges_e": {"Ba": 1.7, "In": 2.08, "B": 2.41, "O": -1.61}, "charges_of_unlike_sites_e": {"O1": -1.58, "O2": -1.66, "O3": -1.55, "O4": -1.65}, "mean_basin_volumes_Å3": {"Ba": 24.3, "In": 11.4, "B": 1.5, "O": 15.0}}, "ground_state": {"method": "r²SCAN", "program": "our DFT code", "energy_above_hull_meV_per_atom": 4, "magnetic_order": "none"}, "run_times": {"this_property": ["Our DFT code, r²SCAN single point with Bader charges (62 atoms, 81 k-points): 31 s on 16 vCPUs (AMD EPYC)."]}}